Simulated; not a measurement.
{"title": "MeOH replacing Br on (*Si)₃SiBr, on Si(111), with one Br on each top Si atom", "sort": "exchange of an end group", "process": "chemical etching, by neutral molecules or atoms in a vacuum, with no ions, light or solvent", "equation": "(*Si)₃SiBr + MeOH(g) → (*Si)₃Si(OCH₃) + HBr(g)", "notation": "A star marks an atom that is bound to the rest of the solid, a dot a dangling bond, and (g) one molecule or atom in the gas.", "surface": "Si(111), with one Br on each top Si atom. It was made from the H-ended face, with Br in place of each H.", "molecules": ["MeOH, methanol"], "series": [{"series": "A molecule breaks one of a surface atom's bonds (the proton's relay: none; the surface: Si(111), with one Br on each top Si atom; the site: 1; the bond: to Br; the atom's end groups: Br; the atom's bonds to the solid: 3)", "what_changes": "the etchant", "here": "MeOH"}, {"series": "A molecule breaks one of a surface atom's bonds (the etchant: MeOH; the proton's relay: none; the atom's end groups: Br; the atom's bonds to the solid: 3; the kind of bond: an end group's)", "what_changes": "the surface and its site", "here": "Si(111), with one Br on each top Si atom; site 1; (*Si)₃SiBr; bond to Br"}, {"series": "A molecule breaks one of a surface atom's bonds (the etchant: MeOH; the proton's relay: none; the surface: Si(111), with one X on each top Si atom; the site: 1; the bond: to X; the atom's end groups: X; the atom's bonds to the solid: 3)", "what_changes": "the halogen X", "here": "Br"}], "method": {"slab": "The slab was cut from the bulk crystal, with 3 bilayers and an H-capped back. The lowest bilayer and its H are held. For this record DFT relaxed all but the 27 held atoms of the slab's 72 (Si₅₄H₉Br₉), in a periodic cell of 11.53 by 11.53 Å at 120° (1.15 nm²) that is 27.5 Å high. The cell's sides and the held atoms' places were set beforehand, with our DFT code, another plane-wave PAW code.", "dft": "Plane-wave PAW DFT in VASP 6.6.1, with a cutoff of 500 eV, a 2×2 mesh of k-points shifted from Γ by 0.5 and 0.5 of a step, Gaussian smearing of 0.01 eV and a dipole correction. Each gas is one molecule in a box, at the same cutoff. The PAW datasets are VASP's Br_GW, C_GW_new, H_GW, O_GW_new and Si, whose projectors are applied in real space on slabs. Structures were converged on r²SCAN+rVV10's own forces, to 0.03 eV/Å unless a doubt says otherwise, by our optimiser, in which a learned potential only chooses the next point. Each energy is then a single point from a fresh start, with its total moment held at a whole number. Where a closed shell on a slab had orbitals that polarise easily, or a narrow gap, a start with opposed moments was tried too, and a triplet if that won, if the gap was narrow or, in r²SCAN+rVV10, if one atom had filled and empty levels close together. A molecule with a small gap was tried at other total moments. Other methods began from r²SCAN+rVV10's moments, and on a slab kept an open shell's total. The lowest state is given, and that search can miss a lower one. The values in HSE06-D3(BJ), rev-vdW-DF2 and RPBE are such single points on r²SCAN+rVV10's structures, and not those methods' own minima or saddles. RPBE has no dispersion term, so can put a state that dispersion binds, as it does a large adsorbed molecule, far too high. Short launches in RPBE start each run, seed its spins, and print the charges of r²SCAN+rVV10's orbitals, which they then hold still. Their energies and forces, of which VASP can warn, aren't used. HSE06's exact exchange is on VASP's coarser grid (PRECFOCK = Fast), which by an estimate puts about 1% of such cases off by 0.02 to 0.05 eV, or over 10% of a small value.", "search": "Paths were searched with the potential PET-MAD (PET-MAD-S 1.6, learned from r²SCAN without spin), with D3(BJ) added. From 1 choice of reacting atoms it relaxed 104 poses with the bonds half made, tried to climb from 10 of them to saddles, and drove the bonds from 10 other starts, and found 20 paths, repeats included. 6 of the lowest paths were then tried in DFT. The record gives one that runs downhill from the gas if there is one, and otherwise the lowest, preferring those without side reactions. Each saddle has a negative curvature in DFT, and was followed down on both sides. A lower path, or another reaction altogether, may exist. Any barrier between the gas and the path's start wasn't searched for in DFT. Beside those counts, a second search from 27 new starts, with another learned potential, offered DFT two further paths. The path that is given came from it. The lowest product was also sought by a second search, from new starts.", "clusters": "A value “on a cluster” is the slab's in HSE06-D3(BJ), plus the named method's less HSE06-D3(BJ)'s on CH13BrOSi4, which is cut from each structure around the reacting atoms, with H on its 9 cut bonds. A gas is its own cluster. Those runs are PySCF's, all-electron and scalar-relativistic (X2C), with density fitting and no counterpoise correction. The functionals are in x2c-TZVPPall with added diffuse functions, and the VV10 and rVV10 terms are evaluated on densities that were converged without them. CCSD(T) is on restricted Hartree–Fock orbitals in x2c-TZVPPall, with a frozen core, and without the empty natural orbitals that MP2 and HSE06 hardly fill. MP2 adds those orbitals and the step to x2c-QZVPPall with diffuse functions, without extrapolating. Whatever the cluster leaves out, such as most of a molecule's binding by dispersion, stays the hybrid's. As a test of the cut, the change from r²SCAN+rVV10 to HSE06-D3(BJ) in the barrier differs by 0.10 eV between cluster and slab, or 4% of that value. In six steps of deposition, ωB97M-V's values on a cluster lay a mean 0.07 eV (6%) from its values on the whole slab in our DFT code, mostly binding more, and 0.19 eV (25%) for one adsorption.", "zero_point_terms": "They are harmonic, from the vibrations of 11 atoms at and around the reacting bonds, with all the others held. DFT's are from central differences of 0.03 Å, which soften the turning of an X–H, so that a free H₂'s or HF's reads up to about 200i cm⁻¹. "}, "known_errors": ["Where 17 saddles from the same search were set against experiments, mostly for small molecules on silicon and metals, r²SCAN+rVV10's energy from the gas was off by 0.38 eV on average (70% of their mean size), and too low in 16. Against seven measured activation energies of eliminations from silanes, halodisilanes and germanes in the gas, r²SCAN+rVV10 with zero-point terms was off by 0.18 eV on average (8%), and missed our mark on the changes between like reactions (0.28 eV off, or about 100% of their mean size). On those molecules ωB97M-V (7%) and CCSD(T) (5%) met our marks. The highest step of one atom's removal didn't predict the measured activation energies of eight whole etches of Si and SiO₂, and missed our mark. Three of those, all by halogens or their atoms, had a stage for which no path to a stable product was found, and the other five were off by 0.8 eV on average (about 80%). These checks, and any counts of repeated searches, are from calculations in our DFT code, another code. The quickest 26 of 28 steps that were searched afresh in both codes had the same sort of outcome, though in one a search found only a part of the path. Their r²SCAN+rVV10 barriers and other energies differed by a mean 0.018 eV (under 2%), and by at most 0.05 eV but for two reaction energies (0.13 and 0.28 eV), whose searches probably found different products. The other 2 weren't compared.", "In a random 44 steps with a whole barrier, a harder search from another seed moved that by a mean 0.04 eV (3%), and lowered no highest saddle by over 0.05 eV, but in two it found only a barrier 0.3 or 0.5 eV (5 or 48%) higher. Of eight with a partial or stray path, it lowered one by 1.05 eV (75% of those barriers' mean). Of 11 with no barrier, it gave a saddle in one. ", "Energies are electronic ones, extrapolated to no smearing, with no zero-point, thermal or entropy terms and no spin–orbit coupling. They hold for this slab and coverage, and the slab's size wasn't varied for this case."], "reacting_bonds": {"mechanism_searched": "The reacting Si atom gains OCH₃, and the Br atom from which it parts gains H.", "site_and_mechanism": "directly", "bonds_to_form": ["Si46–O74", "Br64–H78"], "bonds_to_break": ["O74–H78", "Si46–Br64"]}, "outcome": "One saddle was found on the path.", "values": [{"quantity": "barrier", "definition": "The energy of the saddle less that of the path's start.", "eV": {"r²SCAN+rVV10": 2.61, "CCSD(T) on a cluster": 2.61, "HSE06-D3(BJ)": 2.6, "rev-vdW-DF2": 2.42, "RPBE": 3.38, "ωB97M-V on a cluster": 2.55}, "agreement": "The slab's 3 methods with dispersion span 0.19 eV, or 7% of r²SCAN+rVV10's value.", "zero_point_term_to_add_eV": {"r²SCAN+rVV10": 0.03}}, {"quantity": "saddle's energy from the gas", "definition": "The energy of the saddle less that of the reactants apart. It's negative where the saddle lies below the gas's level.", "eV": {"r²SCAN+rVV10": 2.36, "CCSD(T) on a cluster": 2.39, "HSE06-D3(BJ)": 2.37, "rev-vdW-DF2": 2.2, "RPBE": 3.47, "ωB97M-V on a cluster": 2.33}, "agreement": "The slab's 3 methods with dispersion agree on the sign, and span 0.17 eV, or 7% of r²SCAN+rVV10's value. RPBE, without dispersion, has the same sign as r²SCAN+rVV10.", "zero_point_term_to_add_eV": {"r²SCAN+rVV10": 0.05}}, {"quantity": "reverse barrier", "definition": "The energy of the saddle less that of the path's end.", "eV": {"r²SCAN+rVV10": 2.5, "CCSD(T) on a cluster": 2.48, "HSE06-D3(BJ)": 2.36, "rev-vdW-DF2": 2.32, "RPBE": 3.26, "ωB97M-V on a cluster": 2.4}, "agreement": "The slab's 3 methods with dispersion span 0.18 eV, or 7% of r²SCAN+rVV10's value.", "zero_point_term_to_add_eV": {"r²SCAN+rVV10": 0.14}}, {"quantity": "largest rise", "definition": "Each method's own largest rise from one state to a later one, between the reactants and the products, among the states that it calculated. In r²SCAN+rVV10 it's from the path's start to the saddle.", "eV": {"r²SCAN+rVV10": 2.61, "CCSD(T) on a cluster": 2.61, "HSE06-D3(BJ)": 2.6, "rev-vdW-DF2": 2.42, "RPBE": 3.47, "ωB97M-V on a cluster": 2.55}, "agreement": "The slab's 3 methods with dispersion span 0.19 eV, or 7% of r²SCAN+rVV10's value.", "zero_point_term_to_add_eV": {"r²SCAN+rVV10": 0.03}}, {"quantity": "adsorption energy", "definition": "The energy of the path's start less that of the reactants apart. It's negative where the gas binds, before it reacts. Only places near the reacting sites were searched.", "eV": {"r²SCAN+rVV10": -0.25, "CCSD(T) on a cluster": -0.22, "HSE06-D3(BJ)": -0.23, "rev-vdW-DF2": -0.22, "RPBE": 0.09, "ωB97M-V on a cluster": -0.22}, "agreement": "The slab's 3 methods with dispersion agree on the sign, and span 0.03 eV, or 12% of r²SCAN+rVV10's value. RPBE, without dispersion, has the opposite sign to r²SCAN+rVV10.", "zero_point_term_to_add_eV": {"r²SCAN+rVV10": 0.02}}, {"quantity": "reaction energy", "definition": "The energy of the products apart less that of the reactants apart. It's negative where the step releases energy. The surface after was relaxed from this path's end, and may not be in its lowest form.", "eV": {"r²SCAN+rVV10": 0.07, "CCSD(T) on a cluster": 0.13, "HSE06-D3(BJ)": 0.24, "rev-vdW-DF2": 0.09, "RPBE": 0.17, "ωB97M-V on a cluster": 0.15}, "agreement": "The slab's 3 methods with dispersion agree on the sign, and span 0.17 eV. RPBE, without dispersion, has the same sign as r²SCAN+rVV10.", "zero_point_term_to_add_eV": {"r²SCAN+rVV10": -0.1}}, {"quantity": "reaction energy before anything leaves", "definition": "The energy of the path's end less that of the reactants apart.", "eV": {"r²SCAN+rVV10": -0.15, "CCSD(T) on a cluster": -0.09, "HSE06-D3(BJ)": 0.01, "rev-vdW-DF2": -0.12, "RPBE": 0.21, "ωB97M-V on a cluster": -0.08}, "agreement": "The slab's 3 methods with dispersion lie on both sides of zero, and span 0.16 eV, or 107% of r²SCAN+rVV10's value. RPBE, without dispersion, has the opposite sign to r²SCAN+rVV10.", "zero_point_term_to_add_eV": {"r²SCAN+rVV10": -0.08}}, {"quantity": "desorption energy of what leaves", "definition": "The energy of the products apart less that of the path's end. It includes the surface's relaxation afterwards, and no barrier to it was searched for.", "eV": {"r²SCAN+rVV10": 0.21, "CCSD(T) on a cluster": 0.22, "HSE06-D3(BJ)": 0.23, "rev-vdW-DF2": 0.21, "RPBE": -0.04, "ωB97M-V on a cluster": 0.23}, "agreement": "The slab's 3 methods with dispersion agree on the sign, and span 0.02 eV, or 10% of r²SCAN+rVV10's value. RPBE, without dispersion, has the opposite sign to r²SCAN+rVV10.", "zero_point_term_to_add_eV": {"r²SCAN+rVV10": -0.02}}], "rate_constants": {"about": "log₁₀ of rates in s⁻¹ over one saddle at one site, by harmonic transition-state theory. Each takes its method's energies, and r²SCAN+rVV10's quantum vibrations of the atoms that the zero-point terms cover, with those under 50 cm⁻¹ raised to that. The spread is that of the methods with dispersion. It isn't the whole error, since tunnelling, other paths, anharmonic motion and the other atoms' entropy are left out. None is given where a barrier is too low for the theory, or from a molecule that the method binds by under 3kT. They haven't been checked against measurements, and aren't rates of growth or etching.", "tables": [{"of": "From the gas over the saddle. It's for a free site and an ideal gas at 1 Torr, and holds while adsorbed molecules mostly desorb again. None is given where they would mostly fill the site.", "rates": [{"celsius": 25, "log10_per_second": {"r²SCAN+rVV10": -40.8, "CCSD(T) on a cluster": -41.4, "HSE06-D3(BJ)": -41.0, "rev-vdW-DF2": -38.1, "RPBE": -59.6, "ωB97M-V on a cluster": -40.3}, "spread_in_decades": 3.3}, {"celsius": 250, "log10_per_second": {"r²SCAN+rVV10": -23.4, "CCSD(T) on a cluster": -23.7, "HSE06-D3(BJ)": -23.5, "rev-vdW-DF2": -21.9, "RPBE": -34.1, "ωB97M-V on a cluster": -23.1}, "spread_in_decades": 1.8}, {"celsius": 600, "log10_per_second": {"r²SCAN+rVV10": -14.0, "CCSD(T) on a cluster": -14.2, "HSE06-D3(BJ)": -14.1, "rev-vdW-DF2": -13.1, "RPBE": -20.4, "ωB97M-V on a cluster": -13.9}, "spread_in_decades": 1.1}]}, {"of": "From the path's start over the saddle. The molecule can desorb instead, so this doesn't rank gases by how readily they react.", "rates": [{"celsius": 25, "log10_per_second": {"r²SCAN+rVV10": -34.7, "CCSD(T) on a cluster": -34.9, "HSE06-D3(BJ)": -34.6, "rev-vdW-DF2": -31.6, "RPBE": null, "ωB97M-V on a cluster": -33.8}, "spread_in_decades": 3.3}, {"celsius": 250, "log10_per_second": {"r²SCAN+rVV10": -16.0, "CCSD(T) on a cluster": -16.1, "HSE06-D3(BJ)": -15.9, "rev-vdW-DF2": -14.2, "RPBE": null, "ωB97M-V on a cluster": -15.4}, "spread_in_decades": 1.9}, {"celsius": 600, "log10_per_second": {"r²SCAN+rVV10": -6.1, "CCSD(T) on a cluster": null, "HSE06-D3(BJ)": null, "rev-vdW-DF2": null, "RPBE": null, "ωB97M-V on a cluster": null}}]}, {"of": "Backwards from the path's end over the saddle. The molecule can desorb instead, so this doesn't rank gases by how readily they react.", "rates": [{"celsius": 25, "log10_per_second": {"r²SCAN+rVV10": -34.4, "CCSD(T) on a cluster": -34.1, "HSE06-D3(BJ)": -32.1, "rev-vdW-DF2": -31.4, "RPBE": null, "ωB97M-V on a cluster": -32.8}, "spread_in_decades": 3.0}, {"celsius": 250, "log10_per_second": {"r²SCAN+rVV10": -15.8, "CCSD(T) on a cluster": -15.6, "HSE06-D3(BJ)": -14.5, "rev-vdW-DF2": -14.0, "RPBE": null, "ωB97M-V on a cluster": -14.8}, "spread_in_decades": 1.8}]}]}, "notes": ["A separate search over sites and conformers found no product of this equation alone that lies more than 0.05 eV below this path's."], "states": {"about": "All of these are r²SCAN+rVV10's, unless a key names another method. An atom's number is its place in the cell, and a bonded neighbour is any atom within about 1.3 times the sum of the covalent radii, which at a saddle can be a mere contact. Energies count from the surface before the step, with any arriving gas far away. An imaginary wavenumber is from DFT's curvature along a direction that the optimiser's model gave, so its size is roughly a lower limit. Stiff vibrations are the harmonic ones above 1300 cm⁻¹, of the atoms around the reacting bonds alone. A slab's gap and edges are those of the whole thin slab at its k-points, surface states and underside included, so they aren't the material's own. Those points omit Γ, so they can overstate even the slab's gap, and serve only to compare states. Where a molecule has no bound empty level, its LUMO is a state of its box. The dipole is the whole cell's, and is positive where its positive end is on top. Bader's charges are left out where their basins were doubtful, and on a slab with covalent bonds between like atoms, where their signs can mislead. Hirshfeld's are on another scale, and are usually several times smaller. ", "in_order": [{"state": "the surface before the step", "is": "a minimum", "lengths_Å": {"Si46–Br64": 2.22}, "bonded_neighbours_Å": {"Si46": "Br64 2.22, Si37 2.35, Si45 2.35, Si43 2.35", "Br64": "Si46 2.22"}, "hirshfeld_charges_e": {"Si46": 0.07, "Br64": -0.06}, "gap_eV": {"r²SCAN+rVV10": 1.28, "HSE06-D3(BJ)": 1.71}, "band_edges_from_the_vacuum_eV": {"r²SCAN+rVV10": {"highest_filled": -5.68, "lowest_empty": -4.4}, "HSE06-D3(BJ)": {"highest_filled": -6.01, "lowest_empty": -4.29}}, "dipole_e_Å": -0.48}, {"state": "the arriving gas", "is": "a molecule of CH₄O", "lengths_Å": {"O74–H78": 0.96}, "stiff_vibrations_per_cm": [1369, 1464, 1487, 1501, 2985, 3039, 3116, 3801], "bonded_neighbours_Å": {"O74": "H78 0.96, C73 1.42", "H78": "O74 0.96"}, "hirshfeld_charges_e": {"O74": -0.24, "H78": 0.16}, "homo_lumo_gap_eV": {"r²SCAN+rVV10": 6.37, "HSE06-D3(BJ)": 7.04}}, {"state": "the path's start", "is": "a minimum", "energy_eV": -0.25, "lengths_Å": {"Si46–O74": 5.25, "Br64–H78": 2.86, "O74–H78": 0.96, "Si46–Br64": 2.22}, "stiff_vibrations_per_cm": [1370, 1460, 1481, 1496, 2970, 3023, 3109, 3739], "bonded_neighbours_Å": {"Si46": "Br64 2.22, Si45 2.35, Si43 2.35, Si37 2.35", "Br64": "Si46 2.22", "O74": "H78 0.96, C73 1.42", "H78": "O74 0.96"}, "hirshfeld_charges_e": {"Si46": 0.07, "Br64": -0.03, "O74": -0.24, "H78": 0.09}, "gap_eV": {"r²SCAN+rVV10": 1.28, "HSE06-D3(BJ)": 1.71}, "dipole_e_Å": -0.66}, {"state": "the saddle", "is": "a saddle", "energy_eV": 2.36, "lengths_Å": {"Si46–O74": 1.84, "Br64–H78": 1.94, "O74–H78": 1.03, "Si46–Br64": 2.95}, "angles_deg": {"H78–O74–Si46": 93, "Br64–Si46–O74": 64, "O74–H78–Br64": 129, "Si46–Br64–H78": 47}, "stiff_vibrations_per_cm": [1434, 1465, 1468, 1489, 2526, 3072, 3171, 3232], "bonded_neighbours_Å": {"Si46": "O74 1.84, Si37 2.34, Si45 2.37, Si43 2.37", "Br64": "none", "O74": "H78 1.03, C73 1.49, Si46 1.84", "H78": "O74 1.03"}, "hirshfeld_charges_e": {"Si46": 0.15, "Br64": -0.16, "O74": -0.11, "H78": 0.08}, "gap_eV": {"r²SCAN+rVV10": 1.34, "HSE06-D3(BJ)": 1.77}, "dipole_e_Å": -0.28}, {"state": "the path's end", "is": "a minimum", "energy_eV": -0.15, "lengths_Å": {"Si46–O74": 1.62, "Br64–H78": 1.43, "O74–H78": 4.87, "Si46–Br64": 6.92}, "stiff_vibrations_per_cm": [1468, 1474, 1479, 2569, 3018, 3105, 3107], "bonded_neighbours_Å": {"Si46": "O74 1.62, Si45 2.34, Si43 2.37, Si37 2.37", "Br64": "H78 1.43", "O74": "C73 1.42, Si46 1.62", "H78": "Br64 1.43"}, "hirshfeld_charges_e": {"Si46": 0.17, "Br64": -0.1, "O74": -0.22, "H78": 0.04}, "gap_eV": {"r²SCAN+rVV10": 1.3, "HSE06-D3(BJ)": 1.73}, "dipole_e_Å": -0.55}, {"state": "the surface after the step", "is": "a minimum", "lengths_Å": {"Si46–O74": 1.62}, "stiff_vibrations_per_cm": [1467, 1474, 1479, 3019, 3105, 3107], "bonded_neighbours_Å": {"Si46": "O74 1.62, Si45 2.34, Si37 2.36, Si43 2.37", "O74": "C73 1.42, Si46 1.62"}, "hirshfeld_charges_e": {"Si46": 0.17, "O74": -0.22}, "gap_eV": {"r²SCAN+rVV10": 1.3, "HSE06-D3(BJ)": 1.73}, "band_edges_from_the_vacuum_eV": {"r²SCAN+rVV10": {"highest_filled": -5.49, "lowest_empty": -4.19}, "HSE06-D3(BJ)": {"highest_filled": -5.8, "lowest_empty": -4.06}}, "dipole_e_Å": -0.36}, {"state": "the leaving gas", "is": "a molecule of HBr", "lengths_Å": {"Br64–H78": 1.42}, "stiff_vibrations_per_cm": [2650], "bonded_neighbours_Å": {"Br64": "H78 1.42", "H78": "Br64 1.42"}, "hirshfeld_charges_e": {"Br64": -0.09, "H78": 0.09}, "homo_lumo_gap_eV": {"r²SCAN+rVV10": 6.77, "HSE06-D3(BJ)": 7.31}}]}, "structures": {"about": "Positions in Å of the reacting groups and the atoms that hold them, with the vacuum along +z. The minima and saddles are r²SCAN+rVV10's. The slab is periodic in its plane, so two bonded atoms may be printed a cell apart.", "the path's start": "Si37 5.76 5.55 13.77; Si43 1.92 5.55 13.76; Si45 3.84 2.22 13.76; Si46 3.84 4.43 14.53; Br64 3.84 4.45 16.75; C73 6.00 4.16 19.84; O74 5.57 5.44 19.38; H75 5.60 3.35 19.22; H76 7.09 4.08 19.87; H77 5.61 4.05 20.85; H78 5.86 5.54 18.46", "the saddle": "Si37 5.80 5.57 13.71; Si43 1.96 5.54 13.89; Si45 3.84 2.25 13.83; Si46 3.94 4.47 14.63; Br64 2.13 3.40 16.71; C73 4.58 4.94 17.61; O74 4.68 4.23 16.30; H75 4.35 4.16 18.34; H76 5.54 5.38 17.79; H77 3.77 5.67 17.56; H78 4.06 3.43 16.53", "the path's end": "Si37 5.74 5.54 13.79; Si43 1.95 5.55 13.79; Si45 3.85 2.22 13.72; Si46 3.84 4.39 14.60; Br64 0.05 2.25 19.98; C73 3.84 4.62 17.46; O74 3.83 4.01 16.18; H75 3.91 3.82 18.19; H76 4.69 5.29 17.56; H77 2.91 5.18 17.61; H78 -0.01 2.18 18.55"}, "run_times": ["search for the step's paths with the learned potential PET-MAD and D3(BJ) (78 atoms): 1,048 s on 16 vCPUs (AMD EPYC).", "starts for a second search with the learned potential PET-MAD and D3(BJ) (78 atoms): 288 s on 8 vCPUs (Intel Xeon).", "searches for saddles and their ends with a learned potential, and not DFT (78 atoms): 86 s on one shared H100.", "single points on a second search's paths with the learned potential PET-MAD and D3(BJ) (78 atoms): 63 s on 4 vCPUs (Intel Xeon).", "search for the lowest product with the learned potential PET-MAD and D3(BJ) (78 atoms): 178 s on 16 vCPUs (AMD EPYC).", "first guesses at the step's saddles with the learned potential PET-MAD and D3(BJ) (78 atoms): 234 s on 16 vCPUs (AMD EPYC).", "relaxations with a learned potential, and not DFT (76 atoms): 13 s on one shared H100.", "checks of the proposed structures with the learned potential PET-MAD and D3(BJ) (78 atoms): 30 s on 8 vCPUs (AMD EPYC).", "single points of a molecule or a capped cluster in HSE06-D3(BJ), ωB97M-V, r²SCAN+rVV10, in a triple-zeta basis, in PySCF, 7 runs (2 to 20 atoms): 8 to 168 s each on 8 vCPUs (AMD EPYC, Intel Xeon).", "CCSD(T) of a molecule or a capped cluster in a triple-zeta basis, with MP2 in a quadruple-zeta one, in PySCF, 4 runs (2 to 18 atoms): 12 to 219 s each on 8 vCPUs (AMD EPYC, Intel Xeon).", "CCSD(T) of a molecule or a capped cluster in a triple-zeta basis, with MP2 in a quadruple-zeta one, in PySCF, 3 runs (20 atoms): 516 to 859 s each on 16 vCPUs (AMD EPYC, Intel Xeon)."]}